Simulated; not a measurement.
{"series": "The hops that limit the travel of guests with a vacancy of Ru in hcp Ru", "what_changes": "the guest", "about": "These values are gathered from the members' own records, and the series may have further members that aren't given here. A pair of members is compared in the methods that have both. The methods disagree on it if two put it in opposite orders, each by more than any stated margin, and it's otherwise too close to tell if one is within that margin. Signs are counted likewise. A percentage is null where the mean size is within the margin. Agreement between methods doesn't show that they're right.", "quantities": [{"quantity": "the migration volume, in Å³", "methods_and_checks": ["Plane-wave PAW DFT, from supercells' stresses, with each method on its own lattice. This kind missed its check against measurements. The main methods missed five measured migration volumes, all small and four of them in metals, by 93% of their mean size on average, and one in its sign. PBEsol came within 15% on average of ten activation volumes of diffusion in Cu, Ag, Au and Al, but those are mostly the vacancy's formation. Five interstitials' anisotropies at rest in bcc metals came within 4% on average, though four were measured only as one range. No compound or saddle's anisotropy was checked. The k-mesh suits the barrier and the migration volume, in which its error mostly cancels, but is coarse for each state's own relaxation volume and dipole. "], "members": [{"member": "Ag on a site of Ru paired with a vacancy of Ru", "note": "The atom that moves most is Ru.", "PBEsol": 2.5, "r²SCAN": 2.7}, {"member": "Al on a site of Ru paired with a vacancy of Ru", "note": "The atom that moves most is Ru.", "PBEsol": 1.6, "r²SCAN": 1.7, "RPBE": 1.8}, {"member": "Co on a site of Ru paired with a vacancy of Ru", "note": "The atom that moves most is Ru.", "PBEsol": 1.8, "r²SCAN": 2.1, "RPBE": 2.0}, {"member": "Cr on a site of Ru paired with a vacancy of Ru", "note": "The atom that moves most is Ru.", "PBEsol": 2.1, "r²SCAN": 1.9, "RPBE": 2.3}, {"member": "Cu on a site of Ru paired with a vacancy of Ru", "note": "The atom that moves most is Ru.", "PBEsol": 1.6, "r²SCAN": 1.7, "RPBE": 1.8}, {"member": "Ga on a site of Ru paired with a vacancy of Ru", "note": "The atom that moves most is Ru.", "PBEsol": 1.9, "r²SCAN": 2.1, "RPBE": 2.2}, {"member": "Ge on a site of Ru paired with a vacancy of Ru", "note": "The atom that moves most is Ru.", "PBEsol": 2.0, "r²SCAN": 2.2, "RPBE": 2.3}, {"member": "In on a site of Ru paired with a vacancy of Ru", "note": "The atom that moves most is Ru.", "PBEsol": 2.6, "RPBE": 2.9}, {"member": "Mg on a site of Ru paired with a vacancy of Ru", "note": "The atom that moves most is Ru.", "PBEsol": 1.5, "r²SCAN": 1.6, "RPBE": 1.8}, {"member": "Mn on a site of Ru paired with a vacancy of Ru", "note": "The atom that moves most is Ru.", "PBEsol": 1.3, "r²SCAN": 1.6, "RPBE": 1.4}, {"member": "Mo on a site of Ru paired with a vacancy of Ru", "note": "The atom that moves most is Ru.", "r²SCAN": 2.9}, {"member": "Nb on a site of Ru paired with a vacancy of Ru", "note": "The atom that moves most is Ru."}, {"member": "Ni on a site of Ru paired with a vacancy of Ru", "note": "The atom that moves most is Ru.", "PBEsol": 1.7, "r²SCAN": 2.1, "RPBE": 1.9}, {"member": "Pd on a site of Ru paired with a vacancy of Ru", "note": "The atom that moves most is Ru.", "PBEsol": 2.5, "r²SCAN": 2.6, "RPBE": 2.7}, {"member": "Pt on a site of Ru paired with a vacancy of Ru", "note": "The atom that moves most is Ru.", "PBEsol": 2.7, "r²SCAN": 2.9}, {"member": "Re on a site of Ru paired with a vacancy of Ru", "note": "The atom that moves most is Ru.", "PBEsol": 2.5, "r²SCAN": 2.7}, {"member": "Si on a site of Ru paired with a vacancy of Ru", "note": "The atom that moves most is Ru.", "PBEsol": 1.9, "r²SCAN": 2.1, "RPBE": 2.2}, {"member": "Sn on a site of Ru paired with a vacancy of Ru", "note": "The atom that moves most is Ru.", "PBEsol": 2.7}, {"member": "Ta on a site of Ru paired with a vacancy of Ru", "note": "The atom that moves most is Ru."}, {"member": "Ti on a site of Ru paired with a vacancy of Ru", "note": "The atom that moves most is Ru.", "PBEsol": 1.8, "r²SCAN": 1.9, "RPBE": 2.0}, {"member": "W on a site of Ru paired with a vacancy of Ru", "note": "The atom that moves most is Ru.", "PBEsol": 2.7, "r²SCAN": 2.9}, {"member": "Zn on a site of Ru paired with a vacancy of Ru", "note": "The atom that moves most is Ru.", "PBEsol": 1.7, "r²SCAN": 1.9, "RPBE": 2.0}, {"member": "Zr on a site of Ru paired with a vacancy of Ru", "note": "The atom that moves most is Ru."}, {"member": "a vacancy of Ru", "note": "The hop is a nearest neighbour's into the vacancy, and no other path was searched.", "PBEsol": 2.7, "r²SCAN": 2.9}, {"member": "vanadium on a site of Ru paired with a vacancy of Ru", "note": "The atom that moves most is Ru.", "PBEsol": 1.9, "r²SCAN": 2.1, "RPBE": 2.2}]}]}